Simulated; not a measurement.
{"formula": "MnOs2F12", "space_group": "P-1", "property": "band gap", "method": {"name": "HSE06, without phonons or spin–orbit coupling", "program": "dft", "known_error": "In our tests on 44 magnetic insulators of 3d metals, HSE06 missed the measured gap, mostly an edge of absorption, by 0.7 eV on average, and was usually too wide."}, "notes": ["Whether the gap is direct is judged in the zone of the magnetic cell, which is twice as large as the crystal's primitive cell and folds its bands.", "Excitations within a partly filled d shell can absorb light far below this gap.", "Spin–orbit coupling, which is left out, may change this gap.", "An atomic sphere holds only a third to three quarters of a 4d or 5d ion's spin.", "The remaining notes are on the crystal's structure and ground state.", "The magnetic orders were compared without spin–orbit coupling, which is strong on Os, and can change which is lowest.", "r²SCAN+U+rVV10 can choose the wrong magnetic order, or give one to a crystal that really has none."], "caution": "The crystal's structure or ground state is in some doubt; see the notes after the results.", "values": {"band_gap_eV": 3.37, "gap_type": "direct", "least_direct_gap_eV": 3.37, "band_gap_with_spin_orbit_eV": null, "sizes_of_the_largest_moments_within_atomic_spheres_μB": {"Mn": 4.24, "Os": 1.37, "F": 0.16}}, "structure": {"cell": {"a": 4.968, "b": 5.493, "c": 8.511, "alpha": 74.35, "beta": 89.88, "gamma": 63.18}, "sites": [["Mn", "1a", 0, 0, 0], ["Os", "2i", 0.2514, 0.5102, 0.7373], ["F", "2i", 0.0554, 0.268, 0.7902], ["F", "2i", 0.0267, 0.2605, 0.4495], ["F", "2i", 0.0183, 0.2613, 0.1344], ["F", "2i", 0.4413, 0.7382, 0.7065], ["F", "2i", 0.4805, 0.7304, 0.3696], ["F", "2i", 0.4725, 0.7357, 0.0581]], "relaxed_in": "r²SCAN+U+rVV10 (U = 1.7 eV on Mn)", "starting_structure": "a calculated one from the Open Quantum Materials Database"}, "ground_state": {"method": "r²SCAN+U+rVV10", "program": "dft", "energy_above_hull_meV_per_atom": 0, "band_gap_eV": 2.06, "band_gap_with_spin_orbit_eV": 1.72, "magnetic_order": "antiferromagnetic"}, "notes_on_the_results": {"notes": ["HSE06 with spin–orbit coupling isn't set up here for magnets. The change that the coupling makes in r²SCAN+U+rVV10 would leave a gap of 3.04 eV, but what it does to this partly filled shell there needn't hold in HSE06.", "The remaining notes are on the crystal's structure and ground state.", "The ground state's band edges weren't searched for again with spin–orbit coupling, so its gap with that may be too wide."]}, "run_times": {"this_property": ["HSE06 single point with band energies (30 atoms, 24 k-points, bands at 7 k-points, spin-polarised): 1.7 min on 16 vCPUs (Intel Xeon)."]}}